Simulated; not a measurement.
{"formula": "Ni2Pt", "space_group": "I4_1/amd", "property": "electric field gradients and quadrupole couplings", "method": {"name": "r²SCAN", "program": "our DFT code", "known_error": "These runs use our DFT code's usual PAW data, as the ground state did."}, "notes": ["The gradients are for atoms at rest. Vzz is the tensor's principal value of largest size. A coupling is the size of eQVzz/h, for the isotope's tabulated quadrupole moment Q (Stone, IAEA, INDC(NDS)-0833, 2021). A site's number counts its element's sites in the structure's order.", "Spin–orbit coupling is left out, which can move the gradients at and beside Pt. In our tests it moved some heavy elements' by next to nothing, and Bi's in Bi₂Se₃ by over half.", "We haven't compared a gradient at Pt with measurement, so the known error doesn't cover it.", "The gradients are those of the magnetic state, whose order, uneven filling of the orbitals or slight distortion can give a site a gradient or an asymmetry that the structure's symmetry forbids. Where it makes a site's atoms differ, the largest is given. An NQR line leaves out the hyperfine field of that order, which would split it.", "The remaining notes are on the crystal's structure and ground state.", "r²SCAN can give a metal moments that are too large, or that the real one lacks, and can choose the wrong order."], "caution": "Some of these results are doubtful; see the notes after them.", "structure": {"origin_choice": 2, "cell": {"a": 3.654, "c": 22.154}, "sites": [["Ni", "8e", 0, 0.25, 0.1251], ["Ni", "8e", 0, 0.25, 0.2939], ["Pt", "8e", 0, 0.25, 0.7945]], "relaxed_in": "r²SCAN", "starting_structure": "a calculated one from the Alexandria database"}, "values": {"sites": {"Ni1": {"Vzz_1e21_V_per_m2": 0.73, "asymmetry": 0.96, "isotope": "61Ni", "quadrupole_coupling_size_MHz": 2.86, "highest_NQR_line_MHz": 1.64}, "Ni2": {"Vzz_1e21_V_per_m2": -0.91, "asymmetry": 0.62, "isotope": "61Ni", "quadrupole_coupling_size_MHz": 3.58, "highest_NQR_line_MHz": 1.9}, "Pt": {"Vzz_1e21_V_per_m2": 4.48, "asymmetry": 0.17, "Vzz_axis": "at right angles to c"}}}, "ground_state": {"method": "r²SCAN", "program": "our DFT code", "energy_above_hull_meV_per_atom": 5, "magnetic_order": "ferromagnetic"}, "notes_on_the_results": {"notes": ["By Löwdin's projections in our DFT code, Pt's d orbitals hold 9.06 electrons, and dxy + dx²−y² − (dxz + dyz)/2 − dz² is −0.02, with z along the axis of Vzz. These counts move charge from anions to cations, so they compare only between sites with like neighbours, and to about 0.03 electron. A positive imbalance makes Vzz more positive, but uneven p orbitals, which aren't counted, often outweigh it.", "The gradient at Pt is what is left of large parts that cancel.", "The gradient at Ni1 and Ni2 is less sure than the known error says. In our repeats of gradients over 0.3 × 10²¹ V/m² that passed our other checks, our DFT code's and VASP's sizes differed by over a quarter at 17 of 48 sites of Ni, against 4% of the sites of most other elements.", "At Ni1 and Ni2, a coarser mesh of k-points may change the gradient by up to a quarter, or by 0.04 × 10²¹ V/m² where it is small.", "Where the asymmetry is near 1, Vzz's sign and axis say little."]}, "run_times": {"this_property": ["Our DFT code, r²SCAN single point with electric field gradients (12 atoms, 1,152 k-points, spin-polarised): 72 s on 16 vCPUs (Intel Xeon).", "Our DFT code, r²SCAN single point with electric field gradients on a coarser k-mesh as a check (12 atoms, 675 k-points, spin-polarised): 93 s on 4 vCPUs (Intel Xeon).", "Our DFT code, r²SCAN single point (12 atoms, 675 k-points, spin-polarised): 39 s on 16 vCPUs (AMD EPYC).", "Together these used 36 vCPU-minutes."]}}